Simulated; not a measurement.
{"formula": "Lu5GaS9", "space_group": "P-1", "property": "point defect", "of": {"defect": "S on Ga's site"}, "method": {"name": "HSE06 supercell at one k-point, with the atoms held where r²SCAN left them after a search in PBEsol, and corrected for its size", "program": "VASP 6.6.1, with our DFT code for the band gap and the permittivities, and pydefect 0.10.1 for the correction", "known_error": "This sort of defect wasn't checked systematically, but donors' levels deeper than 0.1 eV were 0.3 eV from measured ones on average, and anion vacancies' 0.5 eV; it binds localised holes less deeply than our study in r²SCAN, by up to 2 eV in the widest gaps."}, "notes": ["Charges from +3 to −1 were calculated, in a supercell of 60 atoms whose images lie 11.4 Å apart. There, at one mean-value k-point, away from Γ, VASP relaxed 20 defect structures with PBEsol, and then, with r²SCAN, the best at each charge that the defect held. A relaxation stops, often at its first step in the second functional, once it is predicted to gain under 4 meV more in the first or 8 meV in the second, and that gain is counted. One that runs out of steps may have up to 50 meV left. The size correction (after Kumagai and Oba) uses a static permittivity of 12.2 to 13.5 by axis.", "VASP then ran HSE06 on six of the defect's structures and on the perfect cell, with the atoms held. Those are the states that were stable in r²SCAN or might become so, and the hybrid hasn't tested any other charge. The valence-band top is the perfect cell's highest level, moved by r²SCAN's step from its k-point to the true top, and the gap of 2.8 eV is HSE06's by our DFT code.", "Only the nearest neighbours are listed, so longer bonds may be left out.", "The remaining notes are on the crystal's structure and ground state.", "The gap in r²SCAN is typically 20 to 30% too narrow, by our tests."], "caution": "Some of these results are doubtful; see the notes after them.", "values": {"host_band_gap_eV": 2.76, "stable_charges": [3, 1, 0, -1], "further_charges_may_be_stable": true, "transition_levels": [{"charges": "+3/+1", "above_valence_band_eV": 0.39, "below_conduction_band_eV": 2.36}, {"charges": "+1/0", "above_valence_band_eV": 1.15, "below_conduction_band_eV": 1.61}, {"charges": "0/-1", "above_valence_band_eV": 1.31, "below_conduction_band_eV": 1.44}]}, "structure": {"cell": {"a": 7.745, "b": 10.045, "c": 10.147, "alpha": 106.29, "beta": 100.27, "gamma": 101.86}, "sites": [["Lu", "2i", 0.0358, 0.1891, 0.4565], ["Lu", "2i", 0.1375, 0.8537, 0.2227], ["Lu", "2i", 0.2486, 0.4896, 0.0101], ["Lu", "2i", 0.3097, 0.8218, 0.8782], ["Lu", "2i", 0.361, 0.1575, 0.7668], ["Ga", "2i", 0.3772, 0.5978, 0.4747], ["S", "2i", 0.0484, 0.6678, 0.9572], ["S", "2i", 0.0869, 0.9819, 0.8147], ["S", "2i", 0.1396, 0.3217, 0.7359], ["S", "2i", 0.1884, 0.6634, 0.6097], ["S", "2i", 0.2324, 0.0038, 0.4942], ["S", "2i", 0.3258, 0.3508, 0.3996], ["S", "2i", 0.3493, 0.6766, 0.2794], ["S", "2i", 0.418, 0.9923, 0.1545], ["S", "2i", 0.4801, 0.3338, 0.0393]], "relaxed_in": "r²SCAN", "starting_structure": "a measured one from the Crystallography Open Database"}, "ground_state": {"method": "r²SCAN", "program": "our DFT code", "energy_above_hull_meV_per_atom": 0, "magnetic_order": "none"}, "notes_on_the_results": {"notes": ["As the Fermi level rises through the gap, the defect's charge goes from +3 to +1, then 0, then −1. (+3/+1) lies 0.39 eV above the valence-band top and 2.36 eV below the conduction-band bottom. It takes more than one electron at once, but there the charge +2 lies 0.07 eV higher, so near that a negative U isn't shown. (+1/0) lies 1.15 eV above the valence-band top and 1.61 eV below the conduction-band bottom. (0/−1) lies 1.31 eV above the valence-band top and 1.44 eV below the conduction-band bottom.", "Counting from the valence-band top, the study from r²SCAN's energies, in the same gap, has (+3/+1) at 0.29 eV; (+1/0) unsettled at 0.87 eV; (0/−1) at 1.44 eV. That study's energy at a charge of 0 isn't plain r²SCAN's, whose self-interaction tends to spread a carrier. The trapped hole's energy is taken from its orbital, as calculated in the same structure without that carrier.", "At a charge of +3, it has 3 S at 2.04 to 2.10 Å, where Ga had 4 S at 2.25 to 2.32 Å (of which 1 S is now 3.20 Å away), and lies 1.0 Å off the site, and one S atom has moved 1.5 Å towards the defect's site, and two S have formed a bond of 2.04 Å. At a charge of +1, it has 3 S at 2.05 to 2.16 Å, where Ga had 4 S at 2.25 to 2.32 Å (of which 1 S is now 2.92 Å away), and lies 0.4 Å off the site. At a charge of 0, with one unpaired electron and 68% of the atoms' spin on two S, it has 2 S at 2.03 to 2.07 Å, where Ga had 4 S at 2.25 to 2.32 Å (of which 2 S are now 2.88 to 2.96 Å away), and lies 0.6 Å off the site. At a charge of −1, it has 2 S at 2.06 to 2.09 Å, where Ga had 4 S at 2.25 to 2.32 Å (of which 2 S are now 2.86 to 3.44 Å away), and lies 0.9 Å off the site.", "With self-interaction taken out, the study in r²SCAN traps a hole 1.44 eV from the valence-band top, at a charge of 0. Methods can differ by half an eV or more on such a carrier, even on one structure.", "The charge 0 is stable by only 0.08 eV, which is within this method's error, so it may not be stable at all. HSE06 often makes so wide a gap too narrow, by a few tenths of an eV or, in the widest, by over 2 eV, so levels may lie further from one edge or both than is given, and one just inside the true gap may be missed."]}, "run_times": {"this_property": ["Our DFT code, r²SCAN single point (30 atoms, 12 k-points): 46 s on 4 vCPUs (Intel Xeon).", "Our DFT code, HSE06 single point (30 atoms, 12 k-points): 3.4 min on 32 vCPUs (Intel Xeon).", "Our DFT code, r²SCAN single point with band energies (30 atoms, 36 k-points, bands at 4 k-points): 12 s on 16 vCPUs (AMD EPYC).", "Our DFT code, r²SCAN DFPT Γ-point phonons, permittivity and Born charges with their ground state (30 atoms, 36 k-points, further k-points of its own for the field's response): 5.4 min on 16 vCPUs (AMD EPYC).", "pydefect, finite-size charge corrections, 32 runs: 2 to 5 s each on 4 vCPUs, summing to 79 s.", "Its runs, timed or not, include those on the perfect crystal, and the semilocal search for the defect's structures."]}}